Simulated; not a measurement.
{"formula": "CuHg2AlTe4", "space_group": "Pmn2_1", "property": "spontaneous polarisation and its reversal", "method": {"name": "r²SCAN+rVV10, with a search for a non-polar structure from which the Berry phase could be followed, at 0 K", "program": "The DFT code, with our own scripts for that search"}, "notes": ["The reference was relaxed with its symmetry held, and is given with its own axes, origin and order of sites.", "The values leave out spin–orbit coupling.", "The remaining notes are on the crystal's structure and ground state.", "The ground state's two gaps alone don't show whether spin–orbit coupling has inverted the bands.", "r²SCAN+rVV10 puts Cu's and Ag's filled d levels too high, so such a compound's gap is typically 0.6 to 1.1 eV too narrow, and can close.", "With spin–orbit coupling a gap in r²SCAN+rVV10 is usually too narrow, unless the bands are inverted, so it needn't be nearer the real one than the gap without."], "caution": "Some of these results are doubtful; see the notes after them.", "structure": {"cell": {"a": 8.759, "b": 7.67, "c": 7.291}, "sites": [["Cu", "2a", 0, 0.1573, 0], ["Hg", "4b", 0.2474, 0.3284, 0.4914], ["Al", "2a", 0, 0.8327, 0.4997], ["Te", "2a", 0, 0.1449, 0.6473], ["Te", "2a", 0, 0.8521, 0.1395], ["Te", "4b", 0.2441, 0.3189, 0.1048]], "relaxed_in": "r²SCAN+rVV10", "starting_structure": "a calculated one from the Alexandria database"}, "values": {"spontaneous_polarisation_μC_per_cm2": null, "switching_barrier_upper_bound_meV_per_atom": null, "polar_well_depth_upper_bound_meV_per_atom": null, "ideal_switching_field_upper_bound_MV_per_cm": null, "reference_energy_above_the_crystal_meV_per_atom": 213, "reference_structure": {"space_group": "Pmmn", "origin_choice": 2, "cell": {"a": 6.819, "b": 9.182, "c": 7.983}, "sites": [["Cu", "2a", 0.25, 0.25, 0.1582], ["Hg", "4e", 0.25, 0.0023, 0.6529], ["Al", "2b", 0.25, 0.75, 0.1679], ["Te", "2a", 0.25, 0.25, 0.8444], ["Te", "2b", 0.25, 0.75, 0.8451], ["Te", "4e", 0.25, 0.0054, 0.3086]]}}, "ground_state": {"method": "r²SCAN+rVV10", "program": "dft", "energy_above_hull_meV_per_atom": 7, "magnetic_order": "none"}, "notes_on_the_results": {"notes": ["No polarisation or barrier is given. The reference is a non-polar structure halfway to the reversed crystal, but it has no gap, or one under 0.15 eV, in r²SCAN+rVV10 (whose gaps are usually too narrow). Routes that move the atoms far, as a large turn of a group does, or that shear the cell much, as sliding layers do, aren't tried.", "With no path to it, a reference this high says little of how firmly the crystal is polar, and no depth is given for the polar well."], "on_the_method": {"known_error": "In our tests on eight crystals a second program repeated the reference's energy within about 4 meV per atom, but those references all had sound paths to their crystals, and lay less than 200 meV per atom above them."}}, "run_times": {"this_property": ["r²SCAN+rVV10 relaxation, 3 runs (16 atoms): from 2.3 min (72 k-points, 6 steps) to 4.1 min (180 k-points, 5 steps) on 16 vCPUs (AMD EPYC), summing to 10 min."]}}